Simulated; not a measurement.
{"conductor": "CoSi2 (fluorite)", "boundary": "Σ3 (112)[1-10] symmetric tilt boundary", "disorientation_deg": 60.0, "guest": "Al in place of Co", "series": ["The resistance that guests add to the Σ3 (112)[1-10] symmetric tilt boundary of CoSi2 (fluorite)", "The resistance that Al adds to conductors' grain boundaries"], "method": "Landauer transmission at zero bias between two semi-infinite perfect crystals, from plane-wave PAW DFT in our DFT code, in r²SCAN, PBEsol and LAK (the meta-GGA of Lebeda, Aschebrock and Kümmel), all on one structure. The junction's potential comes from a slab of 135 atoms, with about 15 Å or more of each crystal, k-points that span 38 Å or more, a Gaussian smearing of 0.1 eV and no search for lower electronic states. Each crystal's potential comes from a bulk run of its own. The plane waves fade out smoothly around 510 eV in r²SCAN, 390 eV in PBEsol and 570 eV in LAK. The conductance per area, G, is averaged over the electrons' energies at 300 K, with the atoms at rest, and is summed over 584 inequivalent k-points in r²SCAN, which the program refined. With G₁ and G₂ the perfect crystals' ballistic conductances, the specific resistance is 1/G − (1/G₁ + 1/G₂)/2, a formula that takes the arriving electrons' directions to be randomised. 1 fΩ m² is 10⁻¹⁵ Ω m². Those sizes and methods are of the cell with 2.89 guests per nm². The clean boundary has the same cutoffs, in its own repeat.", "structure_found_by": "The clean boundary is flat, ordered and at 0 K. 869 trials on interatomic potentials, ranked by the learned potential PET-MAD, proposed its forms, at the crystal's own composition. r²SCAN relaxed the best in a periodic bicrystal, whose boundaries are about 12 Å apart, and this is the lowest that ended soundly, or the simplest that ties with it. It was then set between two perfect crystals at r²SCAN's lattice, which were held at the offset of that bicrystal's grains, and r²SCAN relaxed the 19 Å between them again, in a slab with about 7 Å or more of each. At 0.96 guests per nm², a learned potential proposed the guest's sites, r²SCAN relaxed 6 of them, and the lowest sound one was taken. Each denser cell starts from that site in a smaller repeat, with no new search, so it needn't be the lowest form at its coverage, and whether it would form wasn't calculated. Every cell was relaxed as a bicrystal with guests at one of its two boundaries, whose grains could part and slide, and then between perfect crystals as the clean one was. The guests are an ordered array, and not a random one. The dilute guest had no moment over 0.1 μB, so no cell has spin.", "tests": "On 15 ordered grain boundaries in 11 conductors, 25 Å of each crystal in the slab changed the resistance by at most 0.5%. Relaxing a region about 10 Å thicker around each of those boundaries changed its resistance by at most 2%. As a second code, SIESTA with TBtrans repeated 200 of our smaller ordered boundaries in PBEsol, on the same structures and by the same formula. Of those, 95 had a guest, and 183 were drawn at random. It gave no result on 2 more. Our DFT code's whole resistance differed from SIESTA's by a median 1.3%, and by at most 20%. In seven null tests, in which the guest was the host's own atom in a shaken supercell, the resistance came within 1.5% of the clean boundary's, and our margin for a real change is twice that. Without the refined run, what the guests add in the main method moved by a median 0.2% of the clean boundary's resistance, and by at most 3%, in 51 cells of 19 cases. A null test at copper's coherent twin was then 3.6% off, so without that run the margin is 7% at a boundary that reflects under a tenth.", "lab_check": "We found no usable measurement of what a known amount of an impurity adds to a boundary's resistance. On elemental metals' clean boundaries this method missed its lab check, as in earlier studies, since real polycrystals resisted up to several times as much.", "the_dilute_site": {"about": "In r²SCAN, PBEsol and RPBE, on r²SCAN's structures, scaled to each method's lattice, at a fixed length and at 0 K. A negative energy favours the boundary over the guest's lowest such site in the bulk. In 20 tests, twice the area moved such an energy by about 0.04 eV on average (3 to 6% of the mean size), and by 0.2 eV at most. The lab check above isn't of these energies.", "sort": "in place of Co", "distance_from_the_boundary's_plane_A": 1.09}, "by_coverage": [{"guests_per_nm2": 0.96, "guests'_spacing_along_their_rows_and_between_those_A": [9.2, 11.3], "doubts": ["Some of these results are doubtful; see the notes after them."], "results": {"r²SCAN": {"specific_resistance_fOhm_m2": 1.5, "conductance_per_fOhm_m2": 0.3656, "perfect_crystal's_ballistic_conductance_per_fOhm_m2": 0.811, "percent_of_channels_reflected": 54.9, "program's_estimate_of_the_k_sum's_error_in_the_conductance_percent": 0.5}, "PBEsol": {"specific_resistance_fOhm_m2": 1.43, "conductance_per_fOhm_m2": 0.3768, "perfect_crystal's_ballistic_conductance_per_fOhm_m2": 0.817, "percent_of_channels_reflected": 53.9, "program's_estimate_of_the_k_sum's_error_in_the_conductance_percent": 0.5}, "LAK": {"specific_resistance_fOhm_m2": 1.56, "conductance_per_fOhm_m2": 0.3567, "perfect_crystal's_ballistic_conductance_per_fOhm_m2": 0.806, "percent_of_channels_reflected": 55.7, "program's_estimate_of_the_k_sum's_error_in_the_conductance_percent": 0.4}}, "clean_boundary's_specific_resistance_fOhm_m2": {"r²SCAN": 1.71, "PBEsol": 1.6, "LAK": 1.8}, "added_resistance_fOhm_m2": {"r²SCAN": -0.21, "PBEsol": -0.17, "LAK": -0.24}, "added_as_percent_of_the_clean": {"r²SCAN": -12, "PBEsol": -11, "LAK": -13}, "agreement": "All 3 methods with a value have it lower the resistance, by 11% to 13%.", "in_r²SCAN": {"guest's_neighbours_within_1.25_times_its_shortest_bonds_A": {"Co": [2.32], "Si": [2.47, 2.47, 2.48, 2.49, 2.49, 2.51, 2.51]}, "widening_over_the_clean_boundary_A": 0.06, "grains'_slide_from_the_start_A": 0.0, "largest_change_in_a_distance_under_3.5_A_from_the_start_A": 0.05, "guest's_Bader_charge_e": 1.94}, "notes_on_the_results": {"doubts": ["In r²SCAN and PBEsol and LAK this cell or the clean one lacks the second, refined self-consistent run, so their difference is less sure."]}}, {"guests_per_nm2": 2.89, "guests'_spacing_along_their_rows_and_between_those_A": [3.8, 9.2], "doubts": ["Some of these results are doubtful; see the notes after them."], "results": {"r²SCAN": {"specific_resistance_fOhm_m2": 1.53, "conductance_per_fOhm_m2": 0.3618, "perfect_crystal's_ballistic_conductance_per_fOhm_m2": 0.812, "percent_of_channels_reflected": 55.4, "program's_estimate_of_the_k_sum's_error_in_the_conductance_percent": 0.7}, "PBEsol": {"specific_resistance_fOhm_m2": 1.45, "conductance_per_fOhm_m2": 0.3735, "perfect_crystal's_ballistic_conductance_per_fOhm_m2": 0.817, "percent_of_channels_reflected": 54.3, "program's_estimate_of_the_k_sum's_error_in_the_conductance_percent": 0.6}, "LAK": {"specific_resistance_fOhm_m2": 1.61, "conductance_per_fOhm_m2": 0.3511, "perfect_crystal's_ballistic_conductance_per_fOhm_m2": 0.807, "percent_of_channels_reflected": 56.5, "program's_estimate_of_the_k_sum's_error_in_the_conductance_percent": 0.5}}, "clean_boundary's_specific_resistance_fOhm_m2": {"r²SCAN": 1.71, "PBEsol": 1.6, "LAK": 1.8}, "added_resistance_fOhm_m2": {"r²SCAN": -0.18, "PBEsol": -0.15, "LAK": -0.19}, "added_as_percent_of_the_clean": {"r²SCAN": -10, "PBEsol": -9, "LAK": -11}, "agreement": "All 3 methods with a value have it lower the resistance, by 9% to 11%.", "in_r²SCAN": {"guest's_neighbours_within_1.25_times_its_shortest_bonds_A": {"Co": [2.32], "Si": [2.48, 2.5, 2.5, 2.53, 2.53, 2.62, 2.63]}, "widening_over_the_clean_boundary_A": 0.18, "grains'_slide_from_the_start_A": 0.76, "largest_change_in_a_distance_under_3.5_A_from_the_start_A": 0.85, "guest's_Bader_charge_e": 1.98}, "notes_on_the_results": {"doubts": ["From its start at the searched site the grains slid by 0.8 Å, and neighbours' distances changed by up to 0.8 Å. So the boundary has changed its form, and the added resistance includes that.", "In r²SCAN and PBEsol and LAK this cell or the clean one lacks the second, refined self-consistent run, so their difference is less sure."]}}], "the_boundary": {"about": "In r²SCAN, for the clean boundary in the periodic bicrystal. A bond joins unlike atoms within 2.88 Å. An atom is disturbed if its neighbours lie, as a root mean square, over a tenth of the shortest bond from their places in either grain.", "lattice_constants_A": [5.316, 5.316, 5.316], "energy_J_m2": 0.712, "excess_volume_A3_per_A2": 0.14, "repeat's_area_A2": 34.6, "the_boundary's_plane_is": "no mirror or glide plane", "disturbed_atoms_per_nm2": 43.3, "net_bonds_missing_per_nm2": 2.9, "shortest_distances_A": {"bicrystal": {"Co–Co": 2.41, "Co–Si": 2.22, "Si–Si": 2.42}, "bulk": {"Co–Co": 3.76, "Co–Si": 2.3, "Si–Si": 2.66}}}, "structure_at_2.89_guests_per_nm2": {"guest's_place_among_the_atoms_between_counted_from_0": 27, "repeat_in_the_plane_A": [[3.7587, 0.0, 0.0], [0.0, 9.2068, 0.0]], "lower_crystal": {"fills_the_heights_below_A": 2.698, "vectors_A": [[-3.7587, 0.0, 0.0], [0.0, -9.2068, 0.0], [1.8793, -3.0689, 1.085]], "atoms_A": [["Co", 2.818, -1.176, -0.015], ["Si", 2.818, -0.408, 2.155], ["Si", 2.818, 1.126, 6.495]]}, "atoms_between_A": [["Si", 0.938, 1.118, 3.232], ["Si", 0.938, 5.728, 3.243], ["Co", 0.938, 8.028, 3.252], ["Si", 2.818, 7.26, 4.342], ["Si", 2.818, 2.645, 4.331], ["Co", 2.818, 4.95, 4.312], ["Si", 0.938, 4.169, 5.377], ["Si", 0.938, 8.771, 5.438], ["Co", 0.938, 1.864, 5.411], ["Si", 2.818, 1.101, 6.504], ["Si", 2.818, 5.717, 6.469], ["Co", 2.818, 8.008, 6.544], ["Co", 0.938, 4.945, 7.531], ["Si", 0.938, 2.621, 7.58], ["Si", 0.939, 7.27, 7.641], ["Si", 2.818, 4.152, 8.574], ["Co", 2.818, 1.839, 8.686], ["Si", 2.818, 8.753, 8.72], ["Si", 0.939, 5.727, 9.667], ["Si", 0.939, 1.119, 9.83], ["Co", 0.939, 8.037, 9.915], ["Co", 2.818, 4.91, 10.701], ["Si", 2.818, 2.57, 10.797], ["Si", 2.818, 7.197, 10.867], ["Si", 0.939, 4.122, 11.629], ["Si", 0.938, 8.846, 12.066], ["Co", 0.939, 1.933, 12.11], ["Al", 2.818, 5.096, 13.013], ["Si", 2.818, 7.56, 13.317], ["Si", 2.818, 2.503, 13.371], ["Co", 0.939, 8.156, 14.331], ["Si", 0.939, 1.209, 14.387], ["Si", 0.939, 5.894, 14.453], ["Si", 2.818, 4.195, 15.487], ["Si", 2.818, 8.859, 15.521], ["Co", 2.818, 1.93, 15.513], ["Co", 0.939, 5.018, 16.493], ["Si", 0.939, 7.352, 16.568], ["Si", 0.939, 2.687, 16.609], ["Co", 2.818, 8.074, 17.649], ["Si", 2.818, 5.782, 17.655], ["Si", 2.818, 1.174, 17.688], ["Si", 0.939, 8.852, 18.748], ["Si", 0.939, 4.256, 18.717], ["Co", 0.939, 1.948, 18.767], ["Si", 2.818, 2.719, 19.833], ["Si", 2.818, 7.319, 19.83], ["Co", 2.818, 5.014, 19.807], ["Si", 0.939, 5.783, 20.902], ["Si", 0.939, 1.18, 20.934], ["Co", 0.939, 8.086, 20.916]], "upper_crystal": {"fills_the_heights_above_A": 21.456, "vectors_A": [[3.7587, 0.0, 0.0], [0.0, 9.2068, 0.0], [-1.8793, 3.0689, 1.085]], "atoms_A": [["Co", 0.939, 5.027, 16.573], ["Si", 0.939, 4.26, 18.743], ["Si", 0.939, 2.726, 23.083]]}}, "run_times": ["r²SCAN relaxation between two leads, in our DFT code (87 atoms): 24 s on one H200.", "r²SCAN relaxation of a bicrystal and its third vector, in our DFT code (198 atoms): 206 s on 32 vCPUs (AMD EPYC 9755).", "r²SCAN relaxation of a bicrystal and its third vector, in our DFT code (198 atoms): 11 s on one H100.", "r²SCAN relaxation between two leads, in our DFT code, 2 runs (87 to 261 atoms): 93 to 524 s each on 32 vCPUs (AMD EPYC 9755).", "r²SCAN transmission in our DFT code, 3 runs (135 to 405 atoms): 70 to 396 s each on one H100.", "PBEsol transmission in our DFT code, 2 runs (135 to 405 atoms): 80 to 300 s each on one H100.", "LAK transmission in our DFT code, 3 runs (135 to 405 atoms): 63 to 475 s each on one H100.", "PBEsol transmission in our DFT code (135 atoms): 467 s on 32 vCPUs (AMD EPYC).", "r²SCAN relaxation of a bicrystal and its third vector, in our DFT code, 2 runs (66 atoms): 37 to 133 s each on 16 vCPUs (AMD EPYC, AMD EPYC 9755)."]}